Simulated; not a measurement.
{"series": "added S (1 for each (1×1) cell), on bare fcc (100) faces of the class: metal", "what_changes": "the material, and with it the slab's cell and thickness", "about": "These values are gathered from the members' own records, and the series may have further members that aren't given here. A pair of members is compared in the methods that have both. The methods disagree on it if two put it in opposite orders, each by more than any stated margin, and it's otherwise too close to tell if one is within that margin. Signs are counted likewise. A percentage is null where the mean size is within the margin. Agreement between methods doesn't show that they're right.", "quantities": [{"quantity": "the mean energy of 1/2 S₂(g) → S(surface), in eV", "methods_and_checks": [{"for": ["bare Ag(100), at 12.0 per nm²", "bare Al(100), at 12.6 per nm²", "bare Au(100), at 11.9 per nm²", "bare Cu(100), at 15.8 per nm²", "bare Ir(100), at 13.6 per nm²", "bare Rh(100), at 13.9 per nm²"], "about": "r²SCAN+rVV10, on the lowest structures that a search on learned potentials and DFT's relaxations found. A mean or a change counts from the starting surface. RPBE and rev-vdW-DF2 are single points on the r²SCAN+rVV10 structures and lattice, and of those only rev-vdW-DF2 has dispersion. The cell keeps the untreated lattice, so a modified layer can be strained. Energies have no zero-point, thermal or spin–orbit terms, and none is a barrier. Against measurements, r²SCAN+rVV10 overbound atoms on metals by a mean 12% of their bonds (28% for halogens), where RPBE erred by 5%, and its shifts of levels were off by 38%. Both missed our marks."}, {"for": ["bare Ni(100), at 16.7 per nm²"], "about": "r²SCAN+rVV10, on the lowest structures that a search on learned potentials and DFT's relaxations found. A mean or a change counts from the starting surface. The cell keeps the untreated lattice, so a modified layer can be strained. Energies have no zero-point, thermal or spin–orbit terms, and none is a barrier. Against measurements, r²SCAN+rVV10 overbound atoms on metals by a mean 12% of their bonds (28% for halogens), where RPBE erred by 5%, and its shifts of levels were off by 38%. Both missed our marks."}], "members": [{"member": "bare Ag(100), at 12.0 per nm²", "note": "Back bonds broken in the cell: 73. Added atoms that lie beneath a neighbour: 11. Atoms other than H, N, O, S and halogens that lie over 1.2 Å from the starting places that they best match: 18 Ag (up to 3.6 Å; 14 lifted by over 1.5 Å, and at most 3.5). With so many moved, another matching of the atoms could give far fewer broken and new bonds. New bonds among the surface's own atoms: 11 Ag–Ag.", "r²SCAN+rVV10": -1.23, "RPBE": -0.7, "rev-vdW-DF2": -1.08}, {"member": "bare Al(100), at 12.6 per nm²", "note": "Back bonds broken in the cell: 53. Added atoms that lie beneath a neighbour: 6. Atoms other than H, N, O, S and halogens that lie over 1.2 Å from the starting places that they best match: 9 Al (up to 4.0 Å; 6 lifted by over 1.5 Å, and at most 3.6). With so many moved, another matching of the atoms could give far fewer broken and new bonds. New bonds among the surface's own atoms: 2 Al–Al.", "r²SCAN+rVV10": -2.67, "RPBE": -2.12, "rev-vdW-DF2": -2.58}, {"member": "bare Au(100), at 11.9 per nm²", "note": "Back bonds broken in the cell: 91. Added atoms that lie beneath a neighbour: 8. Atoms other than H, N, O, S and halogens that lie over 1.2 Å from the starting places that they best match: 20 Au (up to 3.4 Å; 12 lifted by over 1.5 Å, and at most 3.3). With so many moved, another matching of the atoms could give far fewer broken and new bonds.", "r²SCAN+rVV10": -0.94, "RPBE": -0.65, "rev-vdW-DF2": -0.92}, {"member": "bare Cu(100), at 15.8 per nm²", "note": "Back bonds broken in the cell: 76. Added atoms that lie beneath a neighbour: 8. Atoms other than H, N, O, S and halogens that lie over 1.2 Å from the starting places that they best match: 16 Cu (up to 3.8 Å; 12 lifted by over 1.5 Å, and at most 3.0). With so many moved, another matching of the atoms could give far fewer broken and new bonds. New bonds among the surface's own atoms: 4 Cu–Cu.", "r²SCAN+rVV10": -1.72, "RPBE": -1.07, "rev-vdW-DF2": -1.53}, {"member": "bare Ir(100), at 13.6 per nm²", "note": "Back bonds broken in the cell: 30. Added atoms that lie beneath a neighbour: 4. Atoms other than H, N, O, S and halogens that lie over 1.2 Å from the starting places that they best match: 7 Ir (up to 3.1 Å; 4 lifted by over 1.5 Å, and at most 2.6). New bonds among the surface's own atoms: 4 Ir–Ir.", "r²SCAN+rVV10": -2.06, "RPBE": -1.36, "rev-vdW-DF2": -1.92}, {"member": "bare Ni(100), at 16.7 per nm²", "note": "Back bonds broken in the cell: 62. Added atoms that lie beneath a neighbour: 8. Atoms other than H, N, O, S and halogens that lie over 1.2 Å from the starting places that they best match: 16 Ni (up to 2.6 Å; 8 lifted by over 1.5 Å, and at most 2.0). With so many moved, another matching of the atoms could give far fewer broken and new bonds. New bonds among the surface's own atoms: 12 Ni–Ni. Its own record lists a doubt.", "r²SCAN+rVV10": -2.34, "RPBE": -1.66, "rev-vdW-DF2": -2.26}, {"member": "bare Rh(100), at 13.9 per nm²", "note": "Back bonds broken in the cell: 64. Added atoms that lie beneath a neighbour: 8. Atoms other than H, N, O, S and halogens that lie over 1.2 Å from the starting places that they best match: 16 Rh (up to 1.9 Å; 8 lifted by over 1.5 Å, and at most 1.6). With so many moved, another matching of the atoms could give far fewer broken and new bonds. New bonds among the surface's own atoms: 16 Rh–Rh. Its own record lists a doubt.", "r²SCAN+rVV10": -2.48, "RPBE": -1.75, "rev-vdW-DF2": -2.26}], "agreement": {"margin": 0.03, "all methods": {"on_each_member's_sign": {"agree": 7, "disagree": 0}, "on_each_pair's_order": {"agree": 20, "disagree": 0, "too_close_to_tell": 1}}, "RPBE against r²SCAN+rVV10": {"on_each_member's_sign": {"agree": 7, "disagree": 0}, "on_each_pair's_order": {"agree": 21, "disagree": 0}, "mean_difference": 0.59, "mean_absolute_difference_as_percent_of_the_mean_size": 30.7, "mean_absolute_difference_in_changes_between_members_as_percent_of_their_mean_size": 21.5}, "rev-vdW-DF2 against r²SCAN+rVV10": {"on_each_member's_sign": {"agree": 7, "disagree": 0}, "on_each_pair's_order": {"agree": 20, "disagree": 0, "too_close_to_tell": 1}, "mean_difference": 0.127, "mean_absolute_difference_as_percent_of_the_mean_size": 6.6, "mean_absolute_difference_in_changes_between_members_as_percent_of_their_mean_size": 10.6}}}, {"quantity": "the change of the work function, in eV", "methods_and_checks": [{"for": ["bare Ag(100), at 12.0 per nm²", "bare Al(100), at 12.6 per nm²", "bare Au(100), at 11.9 per nm²", "bare Cu(100), at 15.8 per nm²", "bare Ir(100), at 13.6 per nm²", "bare Rh(100), at 13.9 per nm²"], "about": "r²SCAN+rVV10, on the lowest structures that a search on learned potentials and DFT's relaxations found. A mean or a change counts from the starting surface. RPBE and rev-vdW-DF2 are single points on the r²SCAN+rVV10 structures and lattice, and of those only rev-vdW-DF2 has dispersion. The cell keeps the untreated lattice, so a modified layer can be strained. Energies have no zero-point, thermal or spin–orbit terms, and none is a barrier. Against measurements, r²SCAN+rVV10 overbound atoms on metals by a mean 12% of their bonds (28% for halogens), where RPBE erred by 5%, and its shifts of levels were off by 38%. Both missed our marks. A rebuilt layer's shift of levels depends on the structure that its search ended in, which all the methods share. In 76 such layers a second search moved it by a mean 22% (0.24 eV) in r²SCAN+rVV10, and by up to 2 eV, with a change of sign. It moved 78 plain overlayers' shifts by a mean 4%, and seven of those by 0.05 to 0.5 eV."}, {"for": ["bare Ni(100), at 16.7 per nm²"], "about": "r²SCAN+rVV10, on the lowest structures that a search on learned potentials and DFT's relaxations found. A mean or a change counts from the starting surface. The cell keeps the untreated lattice, so a modified layer can be strained. Energies have no zero-point, thermal or spin–orbit terms, and none is a barrier. Against measurements, r²SCAN+rVV10 overbound atoms on metals by a mean 12% of their bonds (28% for halogens), where RPBE erred by 5%, and its shifts of levels were off by 38%. Both missed our marks. A rebuilt layer's shift of levels depends on the structure that its search ended in, which all the methods share. In 76 such layers a second search moved it by a mean 22% (0.24 eV) in r²SCAN+rVV10, and by up to 2 eV, with a change of sign. It moved 78 plain overlayers' shifts by a mean 4%, and seven of those by 0.05 to 0.5 eV."}], "members": [{"member": "bare Ag(100), at 12.0 per nm²", "r²SCAN+rVV10": 1.21, "RPBE": 1.11, "rev-vdW-DF2": 0.98}, {"member": "bare Al(100), at 12.6 per nm²", "r²SCAN+rVV10": 0.78, "RPBE": 0.77, "rev-vdW-DF2": 0.82}, {"member": "bare Au(100), at 11.9 per nm²", "r²SCAN+rVV10": 0.89, "RPBE": 0.82, "rev-vdW-DF2": 0.7}, {"member": "bare Cu(100), at 15.8 per nm²", "r²SCAN+rVV10": 0.98, "RPBE": 0.91, "rev-vdW-DF2": 0.83}, {"member": "bare Ir(100), at 13.6 per nm²", "r²SCAN+rVV10": -0.41, "RPBE": -0.37, "rev-vdW-DF2": -0.48}, {"member": "bare Ni(100), at 16.7 per nm²", "note": "Its own record lists a doubt.", "r²SCAN+rVV10": 0.24, "RPBE": 0.22, "rev-vdW-DF2": 0.13}, {"member": "bare Rh(100), at 13.9 per nm²", "note": "Its own record lists a doubt.", "r²SCAN+rVV10": -0.02, "RPBE": -0.01, "rev-vdW-DF2": -0.14}], "agreement": {"margin": 0.03, "RPBE against r²SCAN+rVV10": {"on_each_member's_sign": {"agree": 6, "disagree": 0, "too_close_to_tell": 1}, "on_each_pair's_order": {"agree": 21, "disagree": 0}, "mean_difference": -0.0314, "mean_absolute_difference_as_percent_of_the_mean_size": 7.1, "mean_absolute_difference_in_changes_between_members_as_percent_of_their_mean_size": 8.5}, "rev-vdW-DF2 against r²SCAN+rVV10": {"on_each_member's_sign": {"agree": 6, "disagree": 0, "too_close_to_tell": 1}, "on_each_pair's_order": {"agree": 19, "disagree": 1, "too_close_to_tell": 1}, "mean_difference": -0.119, "mean_absolute_difference_as_percent_of_the_mean_size": 20.1, "mean_absolute_difference_in_changes_between_members_as_percent_of_their_mean_size": 14.5}}}]}